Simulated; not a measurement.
{"formula": "Na2SrZrF8", "space_group": "I-4", "property": "Bader charges", "method": {"name": "r²SCAN, with Bader's analysis of the density", "program": "our DFT code", "known_error": "In our tests on over 100 crystals, our DFT code's and VASP's mean charges of an element differed by 0.01 e in the median, and by about 0.3 e at most, in perchlorates, where our DFT code's match a calculation with all the electrons."}, "notes": ["A Bader charge is not an oxidation state: in a salt it's usually smaller, and in an alloy it also counts how the atoms share the space.", "Our own script averages the atoms' charges, and gives any maximum of the density on a bond between two like atoms of a non-metal or metalloid to those atoms.", "The remaining notes are on the crystal's structure and ground state.", "The gap of a halide in r²SCAN is typically 25 to 35% too narrow, by our tests."], "structure": {"cell": {"a": 5.581, "c": 10.77}, "sites": [["Na", "2a", 0, 0, 0], ["Na", "2c", 0, 0.5, 0.25], ["Sr", "2b", 0, 0, 0.5], ["Zr", "2d", 0, 0.5, 0.75], ["F", "8g", 0.1541, 0.3082, 0.9029], ["F", "8g", 0.2103, 0.2202, 0.6758]], "relaxed_in": "r²SCAN", "starting_structure": "a calculated one from the Alexandria database"}, "values": {"mean_charges_e": {"Na": 0.91, "Sr": 1.73, "Zr": 2.9, "F": -0.81}, "mean_basin_volumes_Å3": {"Na": 8.7, "Sr": 16.3, "Zr": 9.4, "F": 15.4}}, "ground_state": {"method": "r²SCAN", "program": "our DFT code", "energy_above_hull_meV_per_atom": 21, "magnetic_order": "none"}, "run_times": {"this_property": ["Our DFT code, r²SCAN single point with Bader charges (12 atoms, 245 k-points): 20 s on 4 vCPUs (Intel Xeon)."]}}